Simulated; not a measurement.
{"formula": "MgHgZn2Se4", "space_group": "I-42m", "property": "point defect", "of": {"defect": "Hg vacancy"}, "method": {"name": "HSE06 supercell at one k-point, with the atoms held where r²SCAN+rVV10 left them after a search in PBEsol, and corrected for its size", "program": "VASP 6.6.1, with our DFT code for the band gap and the permittivities, and pydefect 0.10.1 for the correction", "known_error": "This sort of defect wasn't checked systematically, but donors' levels deeper than 0.1 eV were 0.3 eV from measured ones on average, and anion vacancies' 0.5 eV; it binds localised holes less deeply than our study in r²SCAN, by up to 2 eV in the widest gaps."}, "notes": ["Charges from +4 to −2 were calculated, in a supercell of 48 atoms whose images lie 10.9 Å apart. There, at one mean-value k-point, away from Γ, VASP relaxed 39 defect structures with PBEsol, and then, with r²SCAN+rVV10, the best at each charge that the defect held. A relaxation stops, often at its first step in the second functional, once it is predicted to gain under 4 meV more in the first or 8 meV in the second, and that gain is counted. One that runs out of steps may have up to 50 meV left. The size correction (after Kumagai and Oba) uses a static permittivity of 10.7 to 10.8 by axis.", "At a charge of 0 or above, the vacancy's holes can bond the anions around it in many ways. So further starting structures brought those anions together, or moved one towards the empty site. The most promising new structures, if any, were also relaxed in r²SCAN+rVV10, and count where it finds them clearly lower. A still lower one isn't ruled out.", "The remaining notes are on the crystal's structure and ground state.", "The gap in r²SCAN+rVV10 is typically 20 to 30% too narrow, by our tests.", "With spin–orbit coupling a gap in r²SCAN+rVV10 is usually too narrow, so it needn't be nearer the real one than the gap without."], "caution": "Some of these results are doubtful; see the notes after them.", "structure": {"cell": {"a": 5.789, "c": 11.845}, "sites": [["Mg", "2a", 0, 0, 0], ["Hg", "2b", 0, 0, 0.5], ["Zn", "4d", 0, 0.5, 0.25], ["Se", "8i", 0.2421, 0.2421, 0.1352]], "relaxed_in": "r²SCAN+rVV10", "starting_structure": "a calculated one from the Alexandria database"}, "values": {"host_band_gap_eV": 1.98, "stable_charges": [2, 0, -2], "further_charges_may_be_stable": true, "transition_levels": [{"charges": "+2/0", "above_valence_band_eV": 0.46, "below_conduction_band_eV": 1.52}, {"charges": "0/-2", "above_valence_band_eV": 0.77, "below_conduction_band_eV": 1.21}]}, "ground_state": {"method": "r²SCAN+rVV10", "program": "our DFT code", "energy_above_hull_meV_per_atom": 29, "magnetic_order": "none"}, "notes_on_the_results": {"notes": ["VASP then ran HSE06 on four of the defect's structures and on the perfect cell, with the atoms held. Those are the states that were stable in r²SCAN or might become so, and the hybrid hasn't tested any other charge. The valence-band top is the perfect cell's highest level, moved by r²SCAN's step from its k-point to the true top, and the gap of 2.0 eV is HSE06's by our DFT code. These values leave out spin–orbit coupling, which narrows the ground state's gap by 0.11 eV.", "As the Fermi level rises through the gap, the defect's charge goes from +2 to 0, then −2. (+2/0) lies 0.46 eV above the valence-band top and 1.52 eV below the conduction-band bottom. It takes more than one electron at once, and there the charge +1 lies at most 0.46 eV higher (which is what a free hole adds to the charge of 0), so the size of any negative U isn't known. (0/−2) lies 0.77 eV above the valence-band top and 1.21 eV below the conduction-band bottom. It takes more than one electron at once, but there the charge −1 lies 0.05 eV higher, so near that a negative U isn't shown.", "Counting from the valence-band top, the study from r²SCAN+rVV10's energies, in the same gap, has (+2/−1) unsettled at 0.30 eV; (−1/−2) at 1.04 eV. That study's energy at a charge of −1 isn't plain r²SCAN's, whose self-interaction tends to spread a carrier. The trapped hole's energy is taken from its orbital, as calculated in the same structure without that carrier.", "At a charge of −2, its 4 nearest Se (at first 2.65 Å away) move about 0.25 Å inwards. At a charge of 0, one Se atom nearby moves 1.0 Å towards the site, and then has 1 Se at 2.42 Å, 1 Zn at 2.49 Å and 1 Mg at 2.59 Å, while one other Se atom moves 1.0 Å towards the site. At a charge of +2, one Se atom nearby moves 3.3 Å, into the empty site, and then has 3 Se at 2.53 to 2.67 Å.", "With self-interaction taken out, the study in r²SCAN traps a hole 1.04 eV from the valence-band top, at a charge of −1. Methods can differ by half an eV or more on such a carrier, even on one structure.", "At a charge of +2 it has in effect become Se on Hg's site beside a vacancy of Se. No barrier to that change was calculated, so a plain vacancy may persist, with other levels. Only the nearest neighbours are listed, so longer bonds may be left out."]}, "run_times": {"this_property": ["Our DFT code, r²SCAN single point, 2 runs (8 atoms): 5 s (75 k-points) and 17 s (200 k-points) on 4 vCPUs (AMD EPYC).", "Our DFT code, r²SCAN single point with band energies, 2 runs (8 atoms, 75 k-points): 11 s (bands at 3 k-points) and 13 s (bands at 49 k-points) on 4 vCPUs (AMD EPYC).", "Our DFT code, HSE06 single point (8 atoms, 75 k-points): 39 s on 16 vCPUs (AMD EPYC).", "Our DFT code, r²SCAN single point with band energies (8 atoms, 5×5×5 k-mesh, bands at 4 k-points): 11 s on 4 vCPUs (AMD EPYC).", "Our DFT code, r²SCAN DFPT Γ-point phonons, permittivity and Born charges with their ground state (8 atoms, 147 k-points, further k-points of its own for the field's response): 54 s on 16 vCPUs (AMD EPYC).", "pydefect, finite-size charge corrections, 50 runs: 2 to 4 s each on 4 vCPUs (AMD EPYC), summing to 2.4 min.", "Its runs, timed or not, include those on the perfect crystal, and the semilocal search for the defect's structures."]}}